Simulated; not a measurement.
{"formula": "C28H20CoN8O12", "space_group": "C2", "property": "band gap", "method": {"name": "HSE06, without phonons or spin–orbit coupling", "program": "dft", "known_error": "In our tests on 44 magnetic insulators of 3d metals, HSE06 missed the measured gap, mostly an edge of absorption, by 0.7 eV on average, and was usually too wide."}, "notes": ["The least direct gap is taken within one spin.", "Excitations within a partly filled d shell can absorb light far below this gap.", "Coordinates of k are in the reciprocal axes of the conventional cell.", "The remaining notes are on the crystal's structure and ground state.", "r²SCAN+rVV10 can choose the wrong magnetic order, or give one to a crystal that really has none."], "caution": "The crystal's structure or ground state is in some doubt; see the notes after the results.", "structure": {"cell": {"a": 21.456, "b": 6.297, "c": 10.77, "beta": 104.29}, "sites": [["Co", "2a", 0, -0.0039, 0], ["C", "4c", 0.0176, 0.4742, 0.4536], ["C", "4c", 0.0172, 0.8545, 0.4534], ["C", "4c", 0.0353, 0.6638, 0.4061], ["C", "4c", 0.0377, 0.3728, 0.1568], ["C", "4c", 0.0724, 0.6744, 0.3041], ["C", "4c", 0.0821, 0.812, 0.9138], ["C", "4c", 0.1228, 0.1754, 0.1966], ["C", "4c", 0.1363, 0.3463, 0.2769], ["C", "4c", 0.1257, 0.6956, 0.8493], ["C", "4c", 0.1385, 0.7858, 0.7404], ["C", "4c", 0.1521, 0.4997, 0.8933], ["C", "4c", 0.1775, 0.6786, 0.6767], ["C", "4c", 0.191, 0.3984, 0.8259], ["C", "4c", 0.2046, 0.4823, 0.7164], ["O", "4c", 0.055, 0.9787, 0.8616], ["O", "4c", 0.0705, 0.7393, 0.0149], ["O", "4c", 0.1676, 0.9557, 0.5331], ["O", "4c", 0.2047, 0.1151, 0.9659], ["O", "4c", 0.2204, 0.6771, 0.5], ["O", "4c", 0.241, 0.6156, 0.1791], ["N", "4c", 0.0609, 0.1939, 0.122], ["N", "4c", 0.0818, 0.4704, 0.2493], ["N", "4c", 0.1896, 0.7784, 0.5621], ["N", "4c", 0.2204, 0.1948, 0.8745], ["H", "4c", 0.0094, 0.4375, 0.8847], ["H", "4c", 0.0312, 0.3249, 0.4178], ["H", "4c", 0.0304, 1.0027, 0.4157], ["H", "4c", 0.0469, 0.7768, 0.2263], ["H", "4c", 0.1196, 0.7466, 0.3404], ["H", "4c", 0.1175, 0.9372, 0.706], ["H", "4c", 0.1527, 0.0419, 0.1866], ["H", "4c", 0.1433, 0.4286, 0.9789], ["H", "4c", 0.1783, 0.3925, 0.3492], ["H", "4c", 0.2344, 0.399, 0.6646]], "relaxed_in": "r²SCAN+rVV10", "starting_structure": "a measured one from the Crystallography Open Database"}, "values": {"band_gap_eV": 2.58, "gap_type": "indirect", "valence_top_at": "zone-boundary point k = (0.5, 0.5, −0.5)", "conduction_bottom_at": "Γ", "least_direct_gap_eV": 2.63, "least_direct_gap_at": "Γ"}, "ground_state": {"method": "r²SCAN+rVV10", "program": "dft", "energy_above_hull_meV_per_atom": 407, "band_gap_eV": 0.74, "magnetic_order": "ferromagnetic", "kind_of_order_is_decided_in_this_method": false}, "notes_on_the_results": {"notes": ["Both edges belong to the minority spin.", "The remaining notes are on the crystal's structure and ground state.", "Its volume ends 8% smaller than in the measured structure from which it began. The calculation leaves out thermal and zero-point expansion.", "The magnetic order is undecided, since the lowest states are too close to rank with confidence."]}, "run_times": {"this_property": ["HSE06 single point with band energies (69 atoms, 12 k-points, bands at 4 k-points, spin-polarised): 1.9 min on 32 vCPUs (AMD EPYC)."]}}